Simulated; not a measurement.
{"formula": "Ag2IrCl6", "space_group": "R-3", "property": "band gap", "method": {"name": "HSE06, without phonons or spin–orbit coupling", "program": "dft", "known_error": "In our one test on a magnet of a 4d or 5d metal HSE06's gap was about 2 eV wider than the measured one, and in 44 magnetic insulators of 3d metals it missed by 0.7 eV on average."}, "notes": ["The least direct gap is taken within one spin.", "HSE06's band edges were sought on its k-mesh, at points where the ground state's bands lie at or near their edges, and where its own levels pointed to a narrower gap. So a place that symmetry doesn't fix is usually taken from those bands, and is only rough.", "HSE06 with spin–orbit coupling isn't set up here for magnets.", "Spin–orbit coupling, which is left out, may change this gap.", "An atomic sphere holds only a third to three quarters of a 4d or 5d ion's spin.", "Coordinates of k are in the reciprocal axes of the conventional cell.", "The remaining notes are on the crystal's structure and ground state.", "Without a U, r²SCAN+rVV10 can turn an insulating oxide or halide with moments into a metal.", "The magnetic orders were compared without spin–orbit coupling, which is strong on Ir, and can change which is lowest.", "r²SCAN+rVV10 can give a metal moments that are too large, or that the real one lacks, and can choose the wrong order."], "caution": "The crystal's structure or ground state is in some doubt; see the notes after the results.", "structure": {"cell": {"a": 6.571, "c": 16.032}, "sites": [["Ag", "6c", 0, 0, 0.3163], ["Ir", "3a", 0, 0, 0], ["Cl", "18f", 0.0252, 0.3033, 0.0829]], "relaxed_in": "r²SCAN+rVV10", "starting_structure": "a calculated one, made by putting other elements into a structure from the Materials Project or the Crystallography Open Database and relaxing it with the learned potential PET-OMat"}, "values": {"band_gap_eV": 0.14, "gap_type": "indirect", "valence_top_at": "zone-boundary point k = (0, 0, 1.5)", "conduction_bottom_at": "Γ", "least_direct_gap_eV": 0.27, "least_direct_gap_at": "near k = (0, 0, 0.83)", "band_gap_with_spin_orbit_eV": null, "sizes_of_the_largest_moments_within_atomic_spheres_μB": {"Ir": 0.52}}, "ground_state": {"method": "r²SCAN+rVV10", "program": "dft", "energy_above_hull_meV_per_atom": 0, "band_gap_eV": 0.0, "band_gap_with_spin_orbit_eV": 0.0, "magnetic_order": "ferromagnetic"}, "notes_on_the_results": {"notes": ["Both edges belong to the minority spin.", "The remaining notes are on the crystal's structure and ground state.", "Spin–orbit coupling takes the ground state's density of states at the Fermi level from 0.72 to 0.97 per eV per atom. So large a change may come from a sharp peak, and is then unreliable.", "Spin–orbit coupling takes the ground state's largest spin moment from 0.31 to 0.04 μB."]}, "run_times": {"this_property": ["HSE06 single point with band energies, 3 runs (9 atoms, 4×4×4 k-mesh, spin-polarised): from 39 s (bands at 6 k-points) to 90 s (bands at 7 k-points) on 16 vCPUs, summing to 3.2 min.", "PBEsol+U single point (9 atoms, 16 k-points, spin-polarised): 9 s on 4 vCPUs (Intel Xeon).", "HSE06 single point (9 atoms, 4×4×4 k-mesh, spin-polarised): 25 s on 16 vCPUs (AMD EPYC).", "Together these used 59 vCPU-minutes."]}}